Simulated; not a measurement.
{"formula": "GaAl3N4", "space_group": "Pmn2_1", "property": "electronic permittivity and Born charges", "method": {"name": "HSE06 perturbation theory, with the ions held, on the structure from r²SCAN", "program": "dft", "known_error": "In our tests of HSE06 on 19 crystals without moments, the electronic permittivity was typically 2% from the measured one, and at worst 35% too low."}, "notes": ["The indices and the reflectance, at normal incidence, hold well below the gap and above the vibrations, and the polarisability is by Clausius and Mossotti's relation. A single permittivity is a mean over directions, and the single index and the reflectance follow from the mean electronic permittivity. The principal indices are listed lowest first, and the birefringence is their spread.", "Tensors have x along a and y in the plane of a and b, and a Born tensor is that of the atom at its site's listed position, with a row for each direction of the field. An element's sites are numbered in the structure's order.", "The structure's stability wasn't tested in HSE06.", "The remaining notes are on the crystal's structure and ground state.", "The gap in r²SCAN is typically 20 to 30% too narrow, by our tests."], "values": {"electronic_permittivity": 4.37, "refractive_index": 2.09, "principal_refractive_indices": [2.078, 2.08, 2.117], "birefringence": 0.039, "reflectance_below_the_gap": 0.125, "electronic_polarisability_Å3_per_formula_unit": 10.8, "electronic_permittivity_tensor": [[4.33, 0, 0], [0, 4.32, 0], [0, 0, 4.48]], "born_charges_e": [{"site": "Ga", "mean": 2.63, "tensor": [[2.58, 0, 0], [0, 2.56, 0.01], [0, 0.01, 2.76]]}, {"site": "Al1", "mean": 2.58, "tensor": [[2.61, 0, 0], [0, 2.46, 0.08], [0, -0.15, 2.67]]}, {"site": "Al2", "mean": 2.6, "tensor": [[2.52, 0.07, -0.12], [-0.16, 2.61, -0.03], [0.13, 0.08, 2.68]]}, {"site": "N1", "mean": -2.59, "tensor": [[-2.51, 0, 0], [0, -2.52, 0], [0, 0, -2.74]]}, {"site": "N2", "mean": -2.59, "tensor": [[-2.5, 0, 0], [0, -2.59, -0.04], [0, 0.02, -2.69]]}, {"site": "N3", "mean": -2.62, "tensor": [[-2.61, -0.07, -0.02], [0.03, -2.56, -0.02], [-0.01, 0.01, -2.68]]}]}, "structure": {"cell": {"a": 6.248, "b": 5.41, "c": 5.039}, "sites": [["Ga", "2a", 0, 0.1661, 0], ["Al", "2a", 0, 0.8314, 0.4996], ["Al", "4b", 0.2499, 0.3339, 0.4995], ["N", "2a", 0, 0.1651, 0.3899], ["N", "2a", 0, 0.8248, 0.876], ["N", "4b", 0.2444, 0.6631, 0.3758]], "relaxed_in": "r²SCAN", "starting_structure": "a calculated one from the Alexandria database"}, "ground_state": {"method": "r²SCAN", "program": "dft", "energy_above_hull_meV_per_atom": 2, "magnetic_order": "none"}, "run_times": {"this_property": ["HSE06 single point (16 atoms, 3×3×3 k-mesh): 13 s on 16 vCPUs (AMD EPYC).", "HSE06 DFPT permittivity and Born charges with their ground state, 2 runs (16 atoms): 6.0 min (3×3×3 k-mesh) and 6.7 min (64 k-points) on 16 vCPUs (AMD EPYC).", "Together these used 3.4 vCPU-hours."]}}